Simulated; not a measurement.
{"formula": "Zr5Ru4Zn", "space_group": "P4/mmm", "property": "optical response and colour of a metal", "method": {"name": "r²SCAN", "program": "dft", "known_error": "In our tests on 21 metals, its reflectance near 633 nm missed the measured one by 4 percentage points in the median, but by 19 to 28 in copper, TiN and AuAl₂, and in an earlier test by 38 in VN."}, "notes": ["The spectrum is that of independent particles, without local fields or spin–orbit coupling. The free electrons' damping isn't calculated, but taken as 0.1 eV. The transitions between bands are smeared by 0.1 eV, and their lifetimes, which would smooth peaks and dips, are left out.", "A reflectance is a flat surface's at normal incidence, and the colour is that of its mirror reflection in daylight. They and ε are means over polarisations. The film is free-standing and has that mean ε, and the sunlight is AM1.5G. The sphere is far smaller than the wavelength, and a value for a range is a mean over photon energy. The dip is the lowest clear local minimum from 390 to 750 nm, and its place is only rough.", "The lowest plasmon is taken as the first energy at which ε₁ rises through zero with an ε₂ under 2, or under 5 if that zero is sharp. The strongest peak of energy loss can lie far higher. Over 8 eV ε₁ often grazes zero, so the plasmon can be many eV wide, and another zero could have counted. Its energy hasn't been tested against measurement."], "structure": {"cell": {"a": 3.267, "c": 16.408}, "sites": [["Zr", "1a", 0, 0, 0], ["Zr", "2g", 0, 0, 0.1985], ["Zr", "2g", 0, 0, 0.3963], ["Ru", "2h", 0.5, 0.5, 0.0991], ["Ru", "2h", 0.5, 0.5, 0.2977], ["Zn", "1d", 0.5, 0.5, 0.5]], "relaxed_in": "r²SCAN", "starting_structure": "a calculated one from the Alexandria database"}, "values": {"unscreened_plasma_energy_of_free_electrons_eV": 2.84, "least_unscreened_plasma_energy_over_polarisations_eV": 1.94, "polarisation_of_plasmon_and_onset": "across c", "lowest_plasmon_eV": 13.44, "interband_onset_eV": null, "reflectance_percent": {"450 nm": 48, "550 nm": 52, "633 nm": 56, "650 nm": 56}, "permittivity_at_633_nm": {"ε1": 2.9, "ε2": 25}, "dip_in_reflectance": {"wavelength_nm": 450, "reflectance_percent": 48}, "interband_ε2": {"0.5 eV": 62, "0.75 eV": 48, "1 eV": 36, "1.25 eV": 29, "1.5 eV": 31, "2 eV": 24, "3 eV": 18, "5 eV": 13}, "colour_CIELAB": {"L*": 78, "a*": 0, "b*": 4, "C*": 4}, "sunlight_absorbed_by_an_opaque_piece_percent": 44, "daylight_through_a_10_nm_film_percent": 20, "width_of_hyperbolic_range_eV": 0.0, "absorption_of_a_small_sphere_in_water_um2_per_um3": {"400 to 700 nm": 11, "700 to 1350 nm": 4.1}, "mean_interband_ε2_from_800_to_2500_nm": 39}, "ground_state": {"method": "r²SCAN", "program": "dft", "energy_above_hull_meV_per_atom": 7, "magnetic_order": "none"}, "notes_on_the_results": {"notes": ["The free electrons' plasma energy is 2.84 eV (3.2 across c and 1.9 along c). The plasmon is given for light polarised across c, where the crystal conducts best. That polarisation's ε₁ first rises through zero at 0.88 eV, but with an ε₂ of 36 that is too damped to count as a plasmon. The lowest zero that is sharp, or has little loss, is the plasmon at 13.44 eV.", "Up to 8 eV, the mean ε₂ of the transitions between bands has a local peak of 22 at 3.8 eV. For light polarised across c, the ε₂ of the transitions between bands is already over 1 at 0.3 eV, the lowest energy that is looked at, so no onset is given. A clear window, in which it stays under 1 just above the plasmon, is looked for only where the plasmon lies under 5 eV.", "The absorption of a small sphere of it in water has no strong, clear peak between 0.5 and 5 eV, but rises to 40 μm² per μm³ by 5 eV. The sphere's plasmon needs ε₁ near −3.5 and a small ε₂.", "From 0.3 eV, the lowest energy that is looked at, to 0.87 eV, ε₁ is negative for one polarisation and positive for another. But to count as hyperbolic it has to be larger in size than ε₂ in both, and no such range is 0.05 eV wide. Within that stretch it comes nearest at 0.53 eV, where ε is −26 + 64i across c and 26 + 66i along c."]}, "run_times": {"this_property": ["r²SCAN single point with independent-particle optics (10 atoms, 507 k-points, 166 bands, k·p interpolation between the k-points): 96 s on 4 vCPUs (AMD EPYC)."]}}